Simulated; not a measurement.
{"material": "amorphous SiO₂/largely crystalline HfO₂ with an oxide layer of 50% Al and 50% Ce, at 10.9×10¹⁴ cations/cm²", "family": "thinner and thicker dipole layers between amorphous silica and largely crystalline hafnia", "design": {"dopant": "Al", "codopant": "Ce", "share": 50, "cations": 12}, "added_cations_1e14_per_cm2": {"Al": 5.44, "Ce": 5.44}, "method": "Learned potentials made this structure. NEP89 quenched the two films, and PET-MAD relaxed them, and then, with every mass set to 25 u, melted the middle of the stack at 5000 K, held it at 3200 K for 4.5 ps, cooled it to 1400 K in 9 ps and then to 100 K, and relaxed it. r²SCAN at 500 eV (PAW, Γ point, dipole correction) then relaxed it for up to 12 steps, towards 0.12 eV/Å. Atoms tagged 0 stayed where the potentials put them, and those tagged 2 moved as one body. The undoped stacks' and crystalline oxides' values were calculated beforehand in the DFT code, with the same PAW files. A threshold shift is the vacuum step of a blank, which is the same stack with a layer of HfO₂, less this stack's. The blank's layer has as many cations as this one. What HSE06 adds to the blank is taken from a blank with eight. No cell was tested for whether bonds still join the silica to the hafnia.", "check_against_measurements": "At this dose the method failed its check. With La, Al and Y, mean shifts from the blank were 0.37 V off, where predicting no shift gives 0.29, though the three came out in the measured order. From the stack with no layer, which wasn't the check's zero, they were 0.20 V off. The measured values were interpolated or scaled from other doses, and the other elements and quantities are unchecked at this one. Measured with Al alone, in other stacks: +40 mV for each 10¹⁴/cm² (Suarez-Segovia et al., IEEE Electron Device Letters), and +0.12 V for 0.56 nm of its oxide (Zheng et al., IEEE Transactions on Electron Devices, 2022). No measured shift was compared for Ce.", "limits": "There is no silicon channel, gate metal or fixed charge, and the layer was put at the interface by hand. The potentials have no explicit long-range electrostatics. PET-MAD's energies favour large dipoles more than r²SCAN's do, so it probably exaggerates differences between layers. The slab's free faces can set its gap. The melt's height is fixed by an assumed volume for each oxide, which the added thickness mostly repeats.", "note": "This is one small glass. Its step scatters from glass to glass by 0.6 to 1.2 V, depending on the layer, so only the mean of many is a prediction. A state's shares are as the DFT code divides it among the atoms, and another division would give other shares.", "zero_of_the_shifts": "The blank only adds HfO₂ to HfO₂, which should shift nothing, yet its vacuum step lies 0.41 ± 0.05 V from that of the stack with no layer, for an unknown cause. So the zero of these shifts is unsure by about that much, and those from the blank were mostly more negative than the measured ones.", "threshold_shift_of_all_cells_V": {"mean": -0.475, "standard_error": 0.065, "cells": 122, "mean_from_the_stack_with_no_layer": -0.058}, "r2SCAN": {"vacuum_step_hafnia_less_silica_eV": 0.145, "slab_gap_eV": 0.74, "highest_filled_state_shares": {"O": 0.93, "Si": 0.0, "Hf": 0.05, "Al": 0.0, "Ce": 0.01}, "lowest_empty_state_shares": {"O": 0.03, "Si": 0.0, "Hf": 0.0, "Al": 0.0, "Ce": 0.97}, "threshold_shift_V": -0.845, "largest_force_left_eV_per_angstrom": 0.096, "dopants": {"Al": {"effective_coordination_number": 3.96, "oxygen_bond_angstrom": 1.757, "share_of_its_oxygens_on_Si": 0.43, "share_of_its_oxygens_on_Hf": 0.62}, "Ce": {"effective_coordination_number": 4.87, "oxygen_bond_angstrom": 2.199, "share_of_its_oxygens_on_Si": 0.35, "share_of_its_oxygens_on_Hf": 0.62}}, "Si_O_Si_bridges": 39, "oxygens_on_one_Si": 18, "O_O_bonds": 0}, "structure_from_the_learned_potentials": {"cell_angstrom": [10.5, 10.5, 31.0], "elements": "O O O O O O Si Si O Si Si O Si Si O O O Si O O O O O Si O Si O O O O O O Si O O Si Si Si O Si O O O O Si O O O Si O O Si Si Si O Si O O O Si O Si O O O Si O O O Si O O O Hf O Hf O O Hf O O O O O Hf Hf O O O O O O Hf O Hf O O O O Hf O O O O O O Hf Hf Hf Hf O O Hf O O O Hf Hf O O O Hf O O O Hf Hf Hf O Hf O O O Hf Hf O O Hf O O O O O Hf O O Al O O Ce O Ce O O O O O O O O O Al Ce Ce O Al O Al O O Ce Al Ce O Al O O", "tags": "010010110101110000001111100001100101110110010101000011100010001111111111211221122212122212112112111122211112121122222122212122222121121112112111111111111111111111111111111111111", "positions_angstrom": [[6.141, 8.973, 7.697], [8.993, 0.486, 11.529], [9.391, 1.949, 9.456], [10.166, 5.298, 6.65], [1.045, 7.694, 10.207], [6.963, 2.756, 8.809], [8.306, 3.159, 9.639], [8.374, 8.504, 17.314], [1.742, 6.793, 5.878], [4.488, 8.9, 10.896], [8.683, 5.002, 7.257], [7.56, 10.118, 13.453], [7.504, 3.725, 12.715], [6.847, 3.198, 15.532], [5.403, 3.307, 6.851], [3.148, 7.397, 8.055], [1.824, 9.548, 8.38], [3.17, 6.574, 6.651], [3.683, 3.306, 8.829], [4.172, 9.455, 9.446], [5.854, 9.471, 11.493], [9.747, 0.854, 14.188], [8.024, 5.238, 12.954], [3.47, 3.326, 10.426], [4.474, 7.286, 10.707], [0.199, 6.823, 6.401], [8.494, 9.266, 6.973], [4.538, 7.1, 5.922], [6.724, 8.22, 5.401], [4.371, 0.8, 13.45], [1.864, 3.335, 10.909], [7.877, 6.436, 7.035], [0.592, 8.653, 8.967], [3.985, 4.82, 10.878], [10.077, 9.801, 9.45], [9.046, 0.412, 9.941], [6.905, 6.052, 16.36], [6.508, 9.022, 12.935], [7.638, 0.006, 9.211], [7.776, 6.38, 11.834], [6.568, 5.813, 10.904], [3.407, 5.007, 6.902], [8.854, 4.558, 8.83], [5.995, 6.222, 15.047], [5.357, 8.448, 6.34], [9.064, 6.51, 10.875], [4.016, 9.436, 6.682], [2.286, 9.618, 14.111], [8.147, 7.855, 6.191], [7.968, 3.675, 6.571], [6.979, 1.038, 6.864], [7.304, 10.127, 7.684], [3.024, 0.073, 13.02], [5.089, 5.837, 10.302], [1.16, 1.248, 15.986], [4.506, 4.257, 7.818], [0.11, 7.644, 7.803], [5.345, 5.358, 8.731], [5.323, 8.654, 13.929], [3.329, 9.028, 8.13], [9.567, 7.525, 5.423], [6.842, 2.643, 7.199], [8.222, 3.386, 11.232], [10.144, 9.125, 13.093], [3.242, 9.358, 11.859], [9.113, 10.399, 13.039], [4.228, 2.103, 11.064], [0.967, 5.78, 12.207], [7.414, 7.731, 12.569], [1.802, 2.746, 12.519], [7.163, 9.151, 18.2], [1.885, 1.101, 12.443], [10.412, 3.544, 25.597], [7.096, 9.232, 20.301], [3.256, 7.523, 21.529], [10.41, 10.234, 24.071], [5.16, 9.116, 23.784], [6.881, 5.406, 21.837], [4.999, 6.176, 21.467], [5.16, 6.394, 23.585], [5.161, 3.864, 23.775], [6.908, 3.545, 25.594], [3.578, 10.475, 21.941], [8.66, 9.12, 23.779], [2.069, 6.113, 15.777], [6.91, 4.983, 24.065], [10.412, 6.35, 25.537], [10.408, 1.101, 25.548], [6.835, 10.412, 21.95], [1.659, 9.114, 23.78], [0.093, 0.445, 18.506], [3.377, 5.07, 22.035], [1.659, 7.642, 25.168], [5.272, 2.467, 19.348], [1.893, 0.834, 17.808], [8.661, 3.869, 23.782], [1.87, 9.393, 17.038], [3.662, 4.874, 17.355], [2.044, 4.129, 15.496], [8.624, 1.657, 21.332], [5.168, 1.143, 23.587], [8.66, 6.397, 23.582], [3.407, 8.79, 25.599], [2.146, 10.147, 19.726], [5.62, 7.92, 20.729], [1.713, 2.41, 19.216], [5.298, 1.453, 21.39], [1.66, 2.395, 25.173], [8.684, 6.098, 21.332], [5.159, 7.644, 25.171], [8.95, 9.549, 16.243], [8.564, 7.977, 20.906], [10.412, 4.981, 24.065], [3.411, 6.348, 25.54], [1.664, 6.392, 23.582], [10.408, 8.792, 25.596], [3.41, 10.229, 24.07], [1.738, 6.124, 21.37], [6.909, 6.351, 25.54], [6.91, 8.793, 25.597], [8.661, 1.149, 23.588], [10.431, 9.559, 19.888], [1.662, 3.862, 23.778], [9.615, 8.206, 18.38], [3.411, 3.542, 25.596], [3.411, 4.98, 24.066], [8.659, 7.647, 25.167], [5.162, 2.397, 25.17], [3.413, 1.1, 25.54], [3.755, 9.058, 20.414], [1.656, 1.142, 23.59], [7.483, 4.522, 16.245], [9.506, 5.532, 19.478], [6.91, 10.235, 24.072], [10.338, 3.59, 19.273], [0.06, 10.409, 21.773], [6.883, 2.506, 21.726], [8.66, 2.396, 25.174], [10.424, 5.386, 21.998], [3.772, 7.884, 18.676], [6.914, 1.102, 25.548], [8.623, 2.793, 19.68], [3.179, 6.653, 13.852], [3.477, 3.578, 19.201], [0.43, 3.213, 13.216], [3.768, 7.34, 16.2], [3.626, 3.535, 16.11], [7.179, 1.909, 16.449], [1.073, 6.347, 17.404], [1.575, 7.757, 12.82], [3.138, 3.258, 13.251], [1.754, 1.457, 21.367], [3.49, 2.297, 17.405], [1.697, 4.836, 19.831], [5.219, 3.254, 15.355], [0.834, 7.588, 20.167], [4.415, 10.213, 17.093], [5.309, 10.422, 19.885], [5.976, 3.41, 12.577], [0.815, 7.361, 14.822], [4.49, 5.355, 19.701], [3.482, 8.762, 17.172], [10.378, 2.885, 15.288], [5.794, 1.05, 17.82], [7.861, 3.021, 14.181], [4.46, 6.275, 18.151], [8.609, 0.072, 20.062], [4.67, 7.224, 14.622], [3.571, 2.598, 21.129], [10.482, 2.639, 21.317], [0.348, 9.662, 15.374], [0.102, 6.752, 18.747], [0.34, 5.538, 10.397], [10.272, 3.388, 17.273], [4.602, 2.403, 12.776], [8.138, 7.118, 16.497], [6.102, 6.318, 17.717]]}, "structure_after_r2SCAN": {"cell_angstrom": [10.5, 10.5, 31.0], "elements": "O O O O O O Si Si O Si Si O Si Si O O O Si O O O O O Si O Si O O O O O O Si O O Si Si Si O Si O O O O Si O O O Si O O Si Si Si O Si O O O Si O Si O O O Si O O O Si O O O Hf O Hf O O Hf O O O O O Hf Hf O O O O O O Hf O Hf O O O O Hf O O O O O O Hf Hf Hf Hf O O Hf O O O Hf Hf O O O Hf O O O Hf Hf Hf O Hf O O O Hf Hf O O Hf O O O O O Hf O O Al O O Ce O Ce O O O O O O O O O Al Ce Ce O Al O Al O O Ce Al Ce O Al O O", "tags": "010010110101110000001111100001100101110110010101000011100010001111111111211221122212122212112112111122211112121122222122212122222121121112112111111111111111111111111111111111111", "positions_angstrom": [[6.141, 8.973, 7.697], [9.046, 0.458, 11.548], [9.391, 1.949, 9.456], [10.166, 5.298, 6.65], [1.037, 7.668, 10.189], [6.963, 2.756, 8.809], [8.302, 3.154, 9.645], [8.381, 8.464, 17.331], [1.742, 6.793, 5.878], [4.496, 8.884, 10.895], [8.683, 5.002, 7.257], [7.607, 10.078, 13.448], [7.51, 3.668, 12.74], [6.877, 3.169, 15.55], [5.403, 3.307, 6.851], [3.148, 7.397, 8.055], [1.824, 9.548, 8.38], [3.17, 6.574, 6.651], [3.683, 3.306, 8.829], [4.172, 9.455, 9.446], [5.874, 9.438, 11.488], [9.809, 0.793, 14.218], [8.018, 5.19, 12.975], [3.476, 3.302, 10.428], [4.473, 7.272, 10.695], [0.199, 6.823, 6.401], [8.494, 9.266, 6.973], [4.538, 7.1, 5.922], [6.724, 8.22, 5.401], [4.36, 0.786, 13.466], [1.859, 3.283, 10.88], [7.877, 6.436, 7.035], [0.592, 8.653, 8.967], [3.983, 4.801, 10.871], [10.077, 9.801, 9.45], [9.048, 0.41, 9.955], [6.947, 6.022, 16.339], [6.548, 8.989, 12.922], [7.638, 0.006, 9.211], [7.782, 6.322, 11.846], [6.567, 5.784, 10.914], [3.407, 5.007, 6.902], [8.854, 4.558, 8.83], [5.995, 6.205, 15.062], [5.357, 8.448, 6.34], [9.084, 6.422, 10.89], [4.016, 9.436, 6.682], [2.305, 9.577, 14.134], [8.147, 7.855, 6.191], [7.968, 3.675, 6.571], [6.979, 1.038, 6.864], [7.304, 10.127, 7.684], [3.02, 0.04, 13.037], [5.091, 5.822, 10.306], [1.302, 1.133, 16.042], [4.506, 4.257, 7.818], [0.11, 7.644, 7.803], [5.345, 5.358, 8.731], [5.369, 8.636, 13.93], [3.329, 9.028, 8.13], [9.567, 7.525, 5.423], [6.842, 2.643, 7.199], [8.212, 3.359, 11.236], [10.171, 9.054, 13.118], [3.256, 9.331, 11.872], [9.172, 10.348, 13.061], [4.252, 2.078, 11.044], [1.021, 5.713, 12.14], [7.453, 7.7, 12.546], [1.792, 2.71, 12.497], [7.149, 9.085, 18.209], [1.884, 1.06, 12.442], [10.579, 3.392, 25.654], [7.241, 9.085, 20.344], [3.387, 7.405, 21.565], [10.577, 10.082, 24.128], [5.328, 8.964, 23.841], [7.026, 5.262, 21.896], [5.153, 6.054, 21.541], [5.327, 6.242, 23.642], [5.328, 3.712, 23.832], [7.075, 3.393, 25.651], [3.74, 10.327, 21.998], [8.827, 8.967, 23.836], [2.147, 6.046, 15.874], [7.077, 4.831, 24.122], [10.58, 6.198, 25.594], [10.575, 0.949, 25.605], [7.011, 10.249, 21.999], [1.826, 8.962, 23.837], [0.253, 0.308, 18.545], [3.533, 4.948, 22.08], [1.826, 7.49, 25.226], [5.446, 2.346, 19.364], [2.094, 0.707, 17.853], [8.828, 3.717, 23.84], [1.758, 9.169, 17.132], [3.698, 4.93, 17.359], [2.131, 4.066, 15.526], [8.79, 1.449, 21.389], [5.335, 0.991, 23.644], [8.827, 6.245, 23.639], [3.574, 8.638, 25.656], [2.252, 9.979, 19.821], [5.742, 7.783, 20.738], [1.845, 2.237, 19.274], [5.459, 1.308, 21.489], [1.827, 2.243, 25.23], [8.828, 5.944, 21.418], [5.327, 7.491, 25.228], [8.944, 9.569, 16.312], [8.669, 7.8, 20.957], [10.579, 4.829, 24.122], [3.578, 6.196, 25.598], [1.832, 6.239, 23.64], [10.576, 8.64, 25.653], [3.577, 10.076, 24.128], [1.878, 5.997, 21.414], [7.076, 6.199, 25.597], [7.078, 8.64, 25.654], [8.828, 0.997, 23.645], [10.571, 9.415, 19.89], [1.829, 3.71, 23.836], [9.597, 8.086, 18.404], [3.578, 3.39, 25.653], [3.578, 4.828, 24.123], [8.826, 7.495, 25.224], [5.329, 2.245, 25.227], [3.58, 0.948, 25.597], [3.907, 8.941, 20.466], [1.823, 0.99, 23.647], [7.549, 4.502, 16.209], [9.608, 5.346, 19.547], [7.078, 10.082, 24.129], [10.461, 3.41, 19.344], [0.168, 10.276, 21.803], [7.056, 2.339, 21.773], [8.828, 2.244, 25.231], [10.589, 5.238, 22.051], [3.831, 7.713, 18.738], [7.082, 0.95, 25.605], [8.775, 2.576, 19.718], [3.225, 6.608, 13.841], [3.581, 3.462, 19.326], [0.44, 3.175, 13.221], [3.77, 7.401, 16.168], [3.716, 3.542, 16.199], [7.159, 1.889, 16.498], [1.036, 6.187, 17.421], [1.612, 7.712, 12.894], [3.137, 3.242, 13.184], [1.882, 1.278, 21.43], [3.618, 2.32, 17.484], [1.882, 4.654, 19.912], [5.258, 3.271, 15.368], [0.908, 7.408, 20.154], [4.047, 10.244, 17.499], [5.473, 10.322, 19.961], [5.979, 3.377, 12.585], [0.882, 7.287, 14.863], [4.677, 5.196, 19.762], [3.399, 8.639, 17.314], [10.511, 2.767, 15.342], [5.864, 0.951, 17.911], [7.866, 2.945, 14.189], [4.599, 6.159, 18.272], [8.743, -0.102, 20.066], [4.687, 7.224, 14.634], [3.735, 2.441, 21.16], [10.614, 2.485, 21.38], [0.369, 9.581, 15.471], [0.081, 6.623, 18.767], [0.374, 5.523, 10.375], [10.395, 3.263, 17.331], [4.602, 2.378, 12.764], [8.153, 7.122, 16.437], [6.2, 6.242, 17.734]]}, "run_times": ["melt and quench of 2 cells with the learned potential PET-MAD, 64 runs (177 atoms): 2,208 to 4,843 s each on 4 vCPUs (AMD EPYC, Intel Xeon).", "r²SCAN relaxation, 127 runs (177 atoms): 506 to 12,526 s each on 16 vCPUs (AMD EPYC, Intel Xeon).", "HSE06 single point, 4 runs (177 atoms): 598 to 713 s each on 16 vCPUs (AMD EPYC).", "r²SCAN relaxation, with no result as it passed its time limit: 21,604 s on 16 vCPUs (AMD EPYC)."]}